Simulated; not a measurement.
{"formula": "Nb12PtIn3", "space_group": "Pmmm", "property": "electric field gradients and quadrupole couplings", "method": {"name": "r²SCAN", "program": "dft", "known_error": "In our tests on 74 crystals, 83 quadrupole couplings of various elements lay typically 10% from the measured ones, and within 25% four times in five, though small ones can be far off."}, "notes": ["Spin–orbit coupling is left out, which can move the gradients at and beside Pt and In. In our tests it moved some heavy elements' by next to nothing, and Bi's in Bi₂Se₃ by over half."], "caution": "Some of these results are doubtful; see the notes after them.", "structure": {"cell": {"a": 5.255, "b": 5.254, "c": 10.613}, "sites": [["Nb", "2m", 0, 0.2564, 0], ["Nb", "2n", 0, 0.2438, 0.5], ["Nb", "2s", 0.5, 0, 0.1165], ["Nb", "2s", 0.5, 0, 0.3694], ["Nb", "4x", 0.2553, 0.5, 0.2437], ["Pt", "1f", 0.5, 0.5, 0], ["In", "1h", 0.5, 0.5, 0.5], ["In", "2q", 0, 0, 0.2502]], "relaxed_in": "r²SCAN", "starting_structure": "a calculated one from the Alexandria database"}, "values": {"sites": null}, "ground_state": {"method": "r²SCAN", "program": "dft", "energy_above_hull_meV_per_atom": 22, "magnetic_order": "none"}, "notes_on_the_results": {"notes": ["The gradients are for atoms at rest. Vzz is the tensor's principal value of largest size, in 10²¹ V/m², and η its asymmetry. A site's number counts its element's sites in the structure's order. None is given as a value, since a gradient at Pt didn't settle.", "The gradient at Pt didn't settle, since its Vzz of about −0.36 changes by 0.21 on a coarser mesh of k-points.", "Vzz at other sites: Nb1 −5.02, Nb2 +12.4, Nb3 +10.9, Nb4 +2.63, Nb5 +9.01, In1 +1.26 (with η = 0.95, so of unsure sign), In2 +0.46.", "At another element's site that isn't called unsure, a coarser mesh of k-points may change the gradient by up to a quarter, or by 0.04 × 10²¹ V/m² where it is small."]}, "run_times": {"this_property": ["r²SCAN single point with electric field gradients, 2 runs (16 atoms, 800 eV cutoff): 59 s (294 k-points) and 63 s (648 k-points) on 16 vCPUs."]}}